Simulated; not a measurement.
{"formula": "LiCo(CO3)2", "space_group": "R-3", "property": "refractive index and optical absorption", "method": {"name": "r²SCAN+U by independent particles, moved to HSE06's gap, without excitons, local fields, phonons or spin–orbit coupling", "program": "our DFT code"}, "notes": ["The onsets share the error of HSE06's gap. In our tests on eight compounds of Cr, Fe, Co or Ni without moments, HSE06's gap was always wider than the measured one, by 0.5 to 2.3 eV, about as much as it lay above plain r²SCAN's.", "Coordinates of k are in the reciprocal axes of the conventional cell.", "The remaining notes are on the crystal's structure and ground state.", "In a compound of low-spin Fe, Co or Ni without moments, the gap in r²SCAN+U can be too wide as well as too narrow."], "caution": "Some of these results are doubtful; see the notes after them.", "values": {"refractive_index_at_long_wavelengths": 1.98, "electronic_permittivity": 3.9, "refractive_index_at_589_nm": 2.05, "refractive_index_at_589_nm_by_polarisation": {"across c": 2.17, "along c": 1.77}, "birefringence_at_long_wavelengths": 0.35, "birefringence_at_589_nm": 0.393, "abbe_number": 18, "onset_of_direct_absorption_at_1_per_μm_eV": 4.32, "onset_above_band_gap_eV": 0.09, "onset_of_direct_absorption_at_10_per_μm_eV": 4.38, "direct_absorption_at_589_nm_per_μm": 0, "efficiency_of_an_ideal_solar_cell_0.5_μm_thick_by_direct_absorption_percent": 0.0}, "structure": {"cell": {"a": 4.493, "c": 14.623}, "sites": [["Li", "3a", 0, 0, 0], ["Co", "3b", 0, 0, 0.5], ["C", "6c", 0, 0, 0.2412], ["O", "18f", 0.0184, 0.2942, 0.2429]], "relaxed_in": "r²SCAN+U (U = 2.3 eV on Co)", "starting_structure": "a calculated one from the Materials Project"}, "ground_state": {"method": "r²SCAN+U", "program": "our DFT code", "energy_above_hull_meV_per_atom": 4, "magnetic_order": "none"}, "repeats": [{"of": "an absorption spectrum", "report": ["Optical spectrum by independent particles, in VASP with r²SCAN+U, on the structure that r²SCAN+U relaxed in our DFT code, without excitons, local fields, phonons or spin–orbit coupling. It takes from our DFT code what the highest bands add to ε₁. VASP's own direct gap at our DFT code's k-point is 3.06 eV, against 3.01 in our DFT code. VASP's spectrum is moved to the first run's gaps in HSE06, which weren't repeated here. VASP's usual k-meshes left some of the spectrum's values unsettled, so they are all from a denser run.", "It gives: photon energy at which absorption reaches 1 per μm, 4.32 eV; height of the onset of absorption above the band gap, 0.09 eV; absorption coefficient at 589 nm, 0.00 per μm; spread of the onset of absorption between polarisations, 0.00 eV; refractive index at 589 nm, 2.03; birefringence at 589 nm, 0.387; electronic permittivity by independent particles, 3.86; Abbe number, 18.9; long-wave birefringence by independent particles, 0.345; limiting solar efficiency of a film 500 nm thick, 0.0%.", "Its Kane energy, 0.09 eV, doesn't describe the edge, since other k-points absorb strongly just above the gap."]}], "notes_on_the_results": {"notes": ["The shift to HSE06's gap, of 1.31 eV, is probably set by d or f levels. It would then be false for the other transitions, and this spectrum far from the real one.", "Every transition is moved up by 1.31 eV, which makes the least direct gap 4.32 eV, as in HSE06. The band gap in HSE06 is 4.24 eV, and without phonons nothing is absorbed between the two.", "The transition across r²SCAN+U's least direct gap, at a point near k = (0.18, 0.38, 1.11), is weak: its Kane energy 2|p|²/m is 0.10 eV, as a mean over polarisations (0.06 across c and 0.18 along c). No transition at that point up to 3.0 eV higher has a mean Kane energy of 1 eV. But absorption is strong just above that gap, so the transition across the least direct gap doesn't describe the edge.", "Up to 11 eV, the mean ε₂, smoothed by 0.1 eV, has 5 peaks, of which the lowest in energy and the most prominent are 8.3 at 4.6 eV, 3.8 at 5.8 eV, 2.8 at 7.0 eV and 2.7 at 9.6 eV.", "If this gap lies between the filled and the empty d levels of Co, HSE06 may overstate it, since in pyrite it sets such levels over 1 eV farther apart than GW does (Zhang and Jiang, 2021, Front. Chem. 9, 747972). The onsets would then be too high, and the index too low.", "The remaining notes are on the crystal's structure and ground state.", "The crystal's relaxation began in space group P-1 with 10 atoms in the primitive cell, and ended within 0.03 Å of the higher symmetry of space group R-3."], "on_the_method": {"known_error": "In our test on pyrite, in which so large a shift was set by d levels, this method put the edge of absorption over 1 eV too high."}}, "run_times": {"this_property": ["Our DFT code, HSE06 single point with band energies (10 atoms, 100 k-points, bands at 17 k-points): 20 s on 16 vCPUs (Intel Xeon).", "Our DFT code, r²SCAN+U single point with independent-particle optics (10 atoms, 480 k-points, 60 bands, k·p interpolation between the k-points): 39 s on 16 vCPUs (Intel Xeon).", "Our DFT code, r²SCAN+U single point with independent-particle optics (10 atoms, 480 k-points, 1 k-point for the optics, 20 empty bands): 9 s on 16 vCPUs (AMD EPYC).", "Together these used 18 vCPU-minutes."]}}